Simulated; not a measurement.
{"formula": "Pb2Se5", "space_group": "P1", "property": "piezoelectric response", "method": {"name": "r²SCAN+rVV10, from the Berry phases and stresses of strained cells, the Born charges and the vibrations at Γ, at 0 K, with the response to a field in r²SCAN", "program": "dft", "known_error": "In our tests of r²SCAN on three crystals like wurtzite, d₃₃ was 2 to 20% from the measured one, and a soft crystal's coefficients, or those whose electrons' and atoms' parts largely cancel, can be much further off."}, "notes": ["The coefficients are the independent ones of one domain, in Voigt's notation, with x along a and y in the plane of a and b. e is for a held strain, and d for a free crystal. Both change sign in the inverted crystal.", "The remaining notes are on the crystal's structure and ground state.", "The ground state's two gaps alone don't show whether spin–orbit coupling has inverted the bands.", "Without spin–orbit coupling, the gap in r²SCAN+rVV10 of a compound of Pb, Bi or Po can be far wider than the real one, as it is in PbTe and Bi₂Te₃."], "caution": "Some of these results are doubtful; see the notes after them.", "values": {"largest_longitudinal_e_C_per_m2": 2.52, "largest_longitudinal_d_pC_per_N": 47.5, "largest_shear_d_pC_per_N": 55.1, "size_of_hydrostatic_d_pC_per_N": 54.0, "largest_longitudinal_g_mV_m_per_N": 78.8, "largest_thickness_coupling_k2_percent": 19.8, "largest_shear_thickness_coupling_k2_percent": 9.2, "largest_clamped_film_e31f_C_per_m2": 1.21, "largest_harvesting_figure_GPa": 3.1, "e_C_per_m2": {"e11": 1.9, "e12": 0.74, "e13": 0.83, "e14": -0.03, "e15": 0.02, "e16": -0.54, "e21": -0.43, "e22": -1.45, "e23": -1.3, "e24": 0.23, "e25": -0.14, "e26": 0.34, "e31": 1.02, "e32": 0.78, "e33": -0.08, "e34": 0.16, "e35": 0.42, "e36": -0.08}, "d_pC_per_N": {"d11": 33.5, "d12": -3.0, "d13": 8.7, "d14": -0.5, "d15": 7.1, "d16": -38.3, "d21": -0.8, "d22": -17.8, "d23": -13.5, "d24": 5.2, "d25": -0.8, "d26": 17.4, "d31": 17.6, "d32": 8.0, "d33": -6.9, "d34": 17.0, "d35": 42.8, "d36": -5.7}}, "structure": {"cell": {"a": 5.412, "b": 6.06, "c": 6.213, "alpha": 95.35, "beta": 94.67, "gamma": 106.42}, "sites": [["Pb", "1a", 0, 0, 0], ["Pb", "1a", 0.2205, 0.483, 0.4666], ["Se", "1a", -0.0156, -0.0627, 0.4948], ["Se", "1a", 0.1411, 0.5626, 0.99], ["Se", "1a", 0.5566, 0.5569, 0.8929], ["Se", "1a", 0.5732, 0.246, 0.2475], ["Se", "1a", 0.5778, 1.0054, 0.5402]], "relaxed_in": "r²SCAN+rVV10", "starting_structure": "a calculated one from the Alexandria database"}, "ground_state": {"method": "r²SCAN+rVV10", "program": "dft", "energy_above_hull_meV_per_atom": 88, "magnetic_order": "none"}, "notes_on_the_results": {"notes": ["Elastic constants, with the atoms free and no field: C₁₁ = 57.4, C₁₂ = 17.6, C₁₃ = 7.2, C₂₂ = 61.2, C₂₃ = 20.1, C₃₃ = 65.6, C₄₄ = 14.3, C₅₅ = 12.3 and C₆₆ = 14.2 GPa, among others.", "The longitudinal e is largest in size along (x, y, z) = (0.80, −0.52, 0.31), at +2.52 C/m². Of that, −0.24 comes from the electrons with the atoms held, and +2.76 from the atoms' shifts.", "A plate's most nearly longitudinal thickness vibration has a coupling k² of up to 19.8%, with the plate's normal along (x, y, z) = (0.86, −0.44, 0.25). Along it, the static permittivity with the cell held is 54.3, and the stiffness against stretching is 52 GPa. A shear thickness vibration's k² is up to 9.2%, with the normal along (x, y, z) = (0.53, −0.07, 0.85). Its motion is along (x, y, z) = (0.94, −0.02, −0.33), with an e of 1.08 C/m² in size and a stiffness at zero field of 19.0 GPa. The static permittivity along that normal is 69.5.", "In a film that its substrate holds in the plane, the transverse coefficient e₃₁,f, which is the charge on its faces for a stretch in the plane, is up to 1.21 C/m² in size, with the film's normal along (x, y, z) = (0.00, −0.23, 0.97). With that normal, e₃₁,f is +1.21 C/m² for a stretch along (x, y, z) = (1.00, −0.08, −0.02), against +1.00 for one across that. Of the +1.21, −0.15 comes from the electrons with the atoms held, and +1.36 from the atoms' shifts, to which the vibration at 46 cm⁻¹ (54% Se and 46% Pb, by kinetic energy) gives +1.14. The harvesting figure e₃₁,f²/ε is up to 3.1 GPa, with the normal along (x, y, z) = (−0.44, 0.83, 0.34), where e₃₁,f is 1.16 C/m² in size and the film's relative permittivity is 49.2.", "In size, the largest longitudinal d is 47.5 pC/N, along (x, y, z) = (0.87, −0.35, 0.36). The largest voltage coefficient g of a plate with electrodes on its faces, which is d over the free crystal's permittivity, both along its normal, is 78.8 mV m/N, along (x, y, z) = (0.92, −0.37, 0.11). The largest shear coefficient of any cut is 55.1 pC/N in size, with the field along (x, y, z) = (0.32, −0.17, 0.93), and the shear in a plane that contains the field. The hydrostatic coefficient, which is the polarisation that an equal pressure on all sides gives, is 54.0 pC/N in size.", "Spin–orbit coupling may invert the bands, and these values, which leave it out, could then be far off.", "The remaining notes are on the crystal's structure and ground state.", "The crystal's relaxation moved far from the starting structure."]}, "run_times": {"this_property": ["r²SCAN+rVV10 finite-difference Γ-point phonons with their ground state, 2 runs (7 atoms): 4.2 min (210 k-points) and 17 min (840 k-points) on 16 vCPUs (AMD EPYC).", "r²SCAN DFPT permittivity and Born charges with their ground state (7 atoms, 210 k-points, 441-point k-mesh for the density and further k-points of its own for the field's response): 3.1 min on 16 vCPUs (AMD EPYC).", "r²SCAN+rVV10 single point with Berry-phase polarisation, 13 runs (7 atoms, 576 k-points): 29 to 40 s each on 16 vCPUs (AMD EPYC), summing to 7.4 min.", "Together these used 8.4 vCPU-hours."]}}